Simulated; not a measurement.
{"formula": "Rb3Ac2NpS6", "space_group": "C2/m", "property": "effective masses", "method": {"name": "r²SCAN+rVV10 without spin–orbit coupling or phonons, as the bare bands' conductivity masses, averaged over each edge's carriers at 300 K", "program": "The DFT code and BoltzTraP2 26.3.1"}, "notes": ["A carrier's mass is the harmonic mean over directions.", "The distance to the next band is the least at one k-point, among the states within 0.1 eV of the edge.", "The masses are averaged over magnetic domains.", "The moments are held in their order, which a real crystal may have lost at 300 K. Another order, even of nearly the same energy, can halve or double a heavy mass.", "Values are capped at 50 mₑ. A heavier mass is only rough, and the interpolation's noise can make it far too light.", "In reality an actinide's 5f bands are much changed by spin–orbit coupling and by correlation, which are left out, so the figures for any edge that is made of them are only a rough guide.", "The remaining notes are on the crystal's structure and ground state.", "A partly filled 5f shell has several states in r²SCAN, and a calculation can end in one that is up to 0.1 eV per atom above the lowest, with another gap and another ranking of the magnetic orders.", "The ground state's moments on neptunium are the spins alone, without the orbital moments that spin–orbit coupling brings. The real moments on neptunium, and their order, may be quite different, or they may vanish.", "r²SCAN puts the filled 5f levels of neptunium too high and the empty ones too low, so the real gap may be much wider than r²SCAN's.", "With spin–orbit coupling a gap in r²SCAN+rVV10 is usually too narrow, so it needn't be nearer the real one than the gap without.", "r²SCAN+rVV10 can choose the wrong magnetic order, or give one to a crystal that really has none."], "caution": "Some of these results are doubtful; see the notes after them.", "structure": {"cell": {"a": 7.538, "b": 13.056, "c": 8.016, "beta": 108.29}, "sites": [["Rb", "2a", 0, 0, 0], ["Rb", "4g", 0, 0.3323, 0], ["Ac", "4h", 0, 0.1666, 0.5], ["Np", "2d", 0, 0.5, 0.5], ["S", "4i", 0.2477, 0, 0.7033], ["S", "8j", 0.2279, 0.3399, 0.7033]], "relaxed_in": "r²SCAN+rVV10", "starting_structure": "a calculated one from the Alexandria database"}, "values": {"electron_mass_mₑ": 0.63, "electron_masses_by_direction_mₑ": {"along b": 0.58, "at 6° from the normal to the bc plane": 0.61, "at 6° from c": 0.7}, "electron_density_of_states_mass_mₑ": 1.2, "effective_density_of_conduction_states_at_300_K_per_cm3": 3.1e+19, "distance_to_the_next_conduction_band_of_its_spin_eV": 0.01, "hole_mass_mₑ": 34, "hole_masses_by_direction_mₑ": {"at 4° from a": 20, "along b": 32, "at 4° from the normal to the ab plane": "over 50"}, "hole_density_of_states_mass_mₑ": 13, "effective_density_of_valence_states_at_300_K_per_cm3": 1.2e+21, "distance_to_the_next_valence_band_of_its_spin_eV": 0.0}, "ground_state": {"method": "r²SCAN+rVV10", "program": "dft", "energy_above_hull_meV_per_atom": 6, "magnetic_order": "antiferromagnetic"}, "notes_on_the_results": {"notes": ["Holes: 19.5 mₑ at 4° from a, 31.9 along b and 170 at 4° from the normal to the ab plane, with a harmonic mean of 33.8. Their density-of-states mass, with all bands and valleys, is 12.9 mₑ. At the edge's own wavevector, the next band of its spin lies 0.03 eV lower. Among the states within 0.1 eV of the edge, that vertical distance falls to zero.", "The magnetic cell is twice as large as the crystal's primitive cell. That folds the bands, so the next band can be the same one, brought from another wavevector.", "The remaining notes are on the crystal's structure and ground state.", "The spins lie 7.5 Å or more apart and hardly couple, so they would be paramagnetic at all but the lowest temperatures."], "on_the_method": {"known_error": "We have no test on magnets or on bands as narrow as its holes', whose masses depend strongly on the functional, and whose real carriers often hop as small polarons."}}, "run_times": {"this_property": ["r²SCAN+rVV10 single point with band energies, 5 runs (24 atoms, 64 k-points, spin-polarised): from 19 min to 59 min (both of those: bands at 320 k-points) on 16 vCPUs, summing to 3.1 h.", "BoltzTraP2, band interpolation and Boltzmann transport (24 atoms, 16 bands, 537 irreducible k-points): 6 s on 4 vCPUs (AMD EPYC).", "Together these used 49 vCPU-hours."]}}